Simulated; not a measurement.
{"formula": "Ba3Cr2S6", "space_group": "R-3c", "property": "magnetocrystalline anisotropy and orbital moments", "method": {"name": "r²SCAN with spin–orbit coupling, in the projected form, by second variation, without the spins' canting", "program": "dft", "known_error": "On insulators with first-row d³ or high-spin d⁵ ions in our tests, it missed the measured anisotropy by up to 0.35 meV per magnetic atom. On eight of those in the DFT code, second variation missed by up to 0.13 meV, which was half of that crystal's measured value, and gave the wrong sign for one with a tiny anisotropy. r²SCAN has no unique form for spins that can tilt. On 60 random magnets with small cells, in the DFT code but with older PAW data and coarser k-meshes, the spin–orbit part in its multicollinear form, which we trust less, differed from the projected form's by a median of 21%, and had the other sign for 6."}, "notes": ["These values belong to the calculated collinear order, which may well not be the real one, and another order would have others.", "In the calculated order, spins are opposed in all of the Cr1–Cr2 pairs at 3.20 Å. An element's sites are numbered as they come in the structure. The real crystal's pattern can be another.", "The anisotropy is for 0 K, and includes the dipolar energy. We haven't tested the orbital moments against measurements.", "The remaining notes are on the crystal's structure and ground state.", "The measured crystal that matches it was made under high pressure, and may be only metastable at normal pressure.", "r²SCAN can choose the wrong magnetic order, or give one to a crystal that really has none."], "caution": "Some of these results are doubtful; see the notes after them.", "structure": {"cell": {"a": 11.906, "c": 12.814}, "sites": [["Ba", "18e", 0.385, 0, 0.25], ["Cr", "6a", 0, 0, 0.25], ["Cr", "6b", 0, 0, 0], ["S", "36f", 0.0317, 0.1707, 0.3784]], "relaxed_in": "r²SCAN", "starting_structure": "a measured one from the Crystallography Open Database"}, "values": {"anisotropy_constant_MJ_per_m3": -0.16, "anisotropy_energy_meV_per_magnetic_atom": -0.13, "easy_plane_at_right_angles_to": "c", "direction_is_clear_of_the_known_error": false, "orbital_moments_μB": {"spins along c": {"Cr1": -0.014, "Cr2": -0.014}, "spins along a": {"Cr1": -0.025, "Cr2": -0.015}}}, "ground_state": {"method": "r²SCAN", "program": "dft", "energy_above_hull_meV_per_atom": 26, "magnetic_order": "ferrimagnetic", "kind_of_order_is_decided_in_this_method": false}, "notes_on_the_results": {"notes": ["Spin–orbit coupling is added to the collinear state by second variation. In r²SCAN the spin moments within atomic spheres are Cr1 2.77, Cr2 −2.70 μB. Without spin–orbit coupling, and on a rough k-mesh, the gap is about 1.3 eV.", "The spins come out lying in the plane at right angles to c. Along c they cost 0.132 meV per magnetic atom more, so K = −0.161 MJ/m³. In our tests on insulators semilocal functionals have missed by as much as this K, so which direction is easiest is in some doubt.", "In meV per magnetic atom, the energy along a less that along c is made of −0.096 from spin–orbit coupling in second variation and −0.036 from the dipolar fields between the atoms (without a sample's shape). Half the change in each element's spin–orbit energy is Ba −0.001, Cr −0.105, S +0.010. That splits what two elements cause together equally between them, and would add up to the first part if second order were exact.", "Orbital moments are means over a site's atoms, projected on orthogonalised (Löwdin) atomic orbitals, in second variation, and positive where parallel to the atom's spin.", "The dipolar part is summed over the spin density of the run without spin–orbit coupling. It leaves out each atom's field on itself, taking an atom to be all the points that lie nearest to it. With touching spheres as the atoms, it would be −0.039 meV per magnetic atom, in place of −0.036.", "In its projected form, r²SCAN sees the spin density only along the direction that is being tested, so a tilt of the spins away from that direction has no exchange field. Symmetry lets the spins cant when they lie along some of these directions. The projected form leaves out the energy of that canting, which can exceed the whole anisotropy, and reverse its sign. Second variation in the multicollinear form, which includes canting but can also give an ion a false anisotropy, above all one of spin ½, would make the whole energy along a less that along c −0.122 meV per magnetic atom, in place of −0.132.", "The finest k-mesh has 216 points, with a smearing of 0.05 eV. The directions are compared by their free energies at that smearing. The PAW data and the cutoff, of 528 eV, are the defaults of the DFT code.", "The remaining notes are on the crystal's structure and ground state.", "Without a U, the gap in r²SCAN of a compound with moments on an open d shell can be several times too narrow."]}, "run_times": {"this_property": ["r²SCAN single point (22 atoms, 3×3×3 k-mesh, spin-polarised): 15 s on 8 vCPUs (Intel Xeon).", "NumPy and SciPy, dipolar sum over the spin density: 18 s on 8 vCPUs (Intel Xeon).", "r²SCAN single point with force-theorem magnetic anisotropy, continued from the converged state, 2 runs (22 atoms, 3×3×3 k-mesh, 6×6×6 k-mesh for the non-self-consistent bands, spin-polarised): 2.0 to 2.8 min each on 8 vCPUs (Intel Xeon).", "Together these used 43 vCPU-minutes."]}}